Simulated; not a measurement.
{"formula": "Y2Ir4AlSi3", "space_group": "P-4m2", "property": "Mössbauer parameters", "of": {"nucleus": "193Ir"}, "method": {"name": "r²SCAN", "program": "dft", "known_error": "These runs use's own PAW data, which differ from the ground state's."}, "notes": ["Spin–orbit coupling is left out, which can move the gradients at and beside Ir. In our tests it moved some heavy elements' by next to nothing, and Bi's in Bi₂Se₃ by over half."], "structure": {"cell": {"a": 4.091, "c": 10.034}, "sites": [["Y", "2g", 0, 0.5, 0.2489], ["Ir", "1a", 0, 0, 0], ["Ir", "1b", 0.5, 0.5, 0], ["Ir", "2g", 0, 0.5, 0.6371], ["Al", "1c", 0.5, 0.5, 0.5], ["Si", "1d", 0, 0, 0.5], ["Si", "2g", 0, 0.5, 0.872]], "relaxed_in": "r²SCAN", "starting_structure": "a calculated one from the Alexandria database"}, "values": {"sites": {"Ir1": {"isomer_shift_mm_per_s": 0.05, "quadrupole_splitting_mm_per_s": 2.0, "Vzz_1e21_V_per_m2": 13.0, "asymmetry": 0, "Vzz_axis": "along c"}, "Ir2": {"isomer_shift_mm_per_s": 0.05, "quadrupole_splitting_mm_per_s": 1.89, "Vzz_1e21_V_per_m2": 12.3, "asymmetry": 0, "Vzz_axis": "along c"}, "Ir3": {"isomer_shift_mm_per_s": 1.53, "quadrupole_splitting_mm_per_s": 2.19, "Vzz_1e21_V_per_m2": 14.1, "asymmetry": 0.14, "Vzz_axis": "at right angles to c"}}, "mean_isomer_shift_mm_per_s": 0.79}, "ground_state": {"method": "r²SCAN", "program": "dft", "energy_above_hull_meV_per_atom": 4, "magnetic_order": "none"}, "notes_on_the_results": {"notes": ["The parameters are for atoms at rest. Velocities are for the γ ray of 73 keV. The splitting has the sign of eQVzz, for the ground level's tabulated quadrupole moment Q of +751 mb (Stone, IAEA, INDC(NDS)-0833, 2021). A site's number counts its element's sites in the structure's order.", "By Löwdin's projections in the DFT code, Ir1's d orbitals hold 8.11 electrons, and dxy + dx²−y² − (dxz + dyz)/2 − dz² is −0.21, with z along the axis of Vzz; Ir2's d orbitals hold 8.11 electrons, and dxy + dx²−y² − (dxz + dyz)/2 − dz² is −0.18, with z along the axis of Vzz; Ir3's d orbitals hold 8.22 electrons, and dxy + dx²−y² − (dxz + dyz)/2 − dz² is −0.08, with z along the axis of Vzz. These counts move charge from anions to cations, so they compare only between sites with like neighbours, and to about 0.03 electron. A positive imbalance makes Vzz more positive, but uneven p orbitals, which aren't counted, often outweigh it.", "The isomer shift is against Ir metal, from the density at the nucleus by a straight line that is fitted to the measured shifts of 7 sites. So few sites make the known error itself unsure, and five of them are complex ions, which we calculated in salts of our own choice."]}, "run_times": {"this_property": ["r²SCAN single point with electric field gradients (10 atoms, 2,312 k-points): 2.2 min on 4 vCPUs (Intel Xeon).", "r²SCAN single point with electric field gradients on a coarser k-mesh as a check (10 atoms, 1,152 k-points): 88 s on 4 vCPUs (Intel Xeon).", "r²SCAN single point (10 atoms, 576 k-points): 29 s on 4 vCPUs (AMD EPYC).", "Together these used 17 vCPU-minutes."]}}